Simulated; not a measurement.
{"formula": "YSeF", "space_group": "P2_1/m", "property": "band gap under pressure", "method": {"name": "r²SCAN, from cells of slightly less and more volume with the shape and atoms relaxed, at 0 K", "program": "dft", "known_error": "In our tests of r²SCAN on nine mostly stiff crystals without moments, the gap's dE/d ln V was on average 1.0 eV from the measured one and its dE/dP 7 meV per GPa, though a soft crystal's error per GPa can be many times that."}, "notes": ["The remaining notes are on the crystal's structure and ground state.", "The gap in r²SCAN is typically 20 to 30% too narrow, by our tests."], "caution": "Some of these results are doubtful; see the notes after them.", "structure": {"cell": {"a": 9.982, "b": 4.086, "c": 13.033, "beta": 104.73}, "sites": [["Y", "2e", 0.0389, 0.25, 0.3799], ["Y", "2e", 0.377, 0.25, 0.8864], ["Y", "2e", 0.5443, 0.25, 0.3726], ["Y", "2e", 0.8831, 0.25, 0.8609], ["Se", "2e", 0.1602, 0.25, 0.9885], ["Se", "2e", 0.3289, 0.25, 0.4819], ["Se", "2e", 0.5868, 0.25, 0.7708], ["Se", "2e", 0.7579, 0.25, 0.2642], ["F", "2e", 0.0859, 0.25, 0.2062], ["F", "2e", 0.5503, 0.25, 0.0444], ["F", "2e", 0.9128, 0.25, 0.6935], ["F", "2e", 1.0189, 0.25, 0.5501]], "relaxed_in": "r²SCAN", "starting_structure": "a calculated one from the Materials Project"}, "values": {"gap_slope_with_pressure_meV_per_GPa": -11.3, "gap_slope_with_log_volume_eV": 0.83, "least_direct_gap_slope_with_log_volume_eV": 0.83, "hydrostatic_bulk_modulus_GPa": 73.8}, "ground_state": {"method": "r²SCAN", "program": "dft", "energy_above_hull_meV_per_atom": 12, "band_gap_eV": 2.57, "magnetic_order": "none"}, "notes_on_the_results": {"notes": ["With 2% less and more volume (steps of 0.02 in ln V), and the shape and atoms relaxed, the pressure changes by +1.53 and −1.42 GPa, which is a bulk modulus of 73.8 GPa. Each 1% of volume changes a by 0.34%, b by 0.34% and c by 0.34%, and the angles too.", "The r²SCAN gap changes by −18 meV when squeezed and by +16 meV when stretched, so dE/d ln V is 0.83 eV and dE/dP is −11.3 meV per GPa.", "The gap stays direct, so the least direct gap has nearly the same slope.", "A slope of under 1 eV in the volume is within the method's error, so even its sign is unsure."]}, "run_times": {"this_property": ["r²SCAN relaxation in a fixed cell, 7 runs (24 atoms, 72 k-points): from 25 s (3 steps) to 44 s (4 steps) on 16 vCPUs (AMD EPYC), summing to 4.3 min.", "r²SCAN single point with band energies, 3 runs (24 atoms, bands at 50 k-points): from 15 s (18 k-points) to 18 s (24 k-points) on 16 vCPUs (AMD EPYC), summing to 50 s.", "Together these used 83 vCPU-minutes."]}}